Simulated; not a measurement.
{"formula": "CsLaFeS3", "space_group": "P2_1/m", "property": "relaxed structure and formation energy", "method": {"name": "r²SCAN+rVV10", "program": "dft"}, "notes": ["A learned potential took the relaxation's first steps, and DFT finished it. No distortion of lower symmetry was looked for, except any that an order of spins or orbitals brings, so the crystal may be unstable against one.", "The hull is built from a list of measured and predicted phases of these elements, in the same method. Most of those were relaxed by a learned potential and then loosely by DFT, which in a few left the potential's cell as it was.", "In our tests the cohesive energies of 22 transition metals missed by 0.4 eV per atom on average, and a compound carries its elements' errors in proportion.", "A label such as S1 counts that element's sites, in the structure's order.", "Our list of phases has no other structure of this formula, so none was compared.", "Its gap is called direct or indirect in the zone of the magnetic cell, which is twice as large as the crystal's primitive cell and folds its bands.", "r²SCAN's large moments can open a gap in a chalcogenide or pnictide of Fe, Co or Ni that is really a metal, as FeSe is, though a real gap may also be over twice as wide.", "r²SCAN+rVV10 can choose the wrong magnetic order, or give one to a crystal that really has none.", "r²SCAN puts the magnetic metals Cr, Fe and Co too low in energy beside many of their compounds, so this crystal's energy above the hull may be too high."], "caution": "Some of these results are doubtful; see the notes after them.", "values": {"formation_energy_eV_per_atom": -1.615, "energy_above_hull_meV_per_atom": 68, "cohesive_energy_eV_per_atom": 4.81, "band_gap_eV": 0.35, "gap_is_direct": true, "least_direct_gap_eV": 0.35, "density_g_per_cm3": 3.86, "volume_Å3_per_atom": 30.39, "magnetic_order": "antiferromagnetic", "kind_of_order_is_decided_in_this_method": true, "net_moment_μB_per_formula_unit": 0.0, "dimensions_of_bonding": 3, "is_polar": false, "nearest_neighbours_Å": {"Fe–S": 2.28, "La–S": 2.85, "Cs–S": 3.51}, "neighbours": {"Cs": "7 S at 3.51 to 3.63 Å", "La": "6 S (3 at 2.85, 2 at 2.89 and 1 at 2.98 Å) [LaS₆ octahedron, angles 79 to 100°]", "Fe": "4 S (1 at 2.28, 1 at 2.29 and 2 at 2.40 Å) and 2 Fe at 2.79 Å [FeS₄ tetrahedron, angles 106 to 118°]", "S1": "1 Fe at 2.29 Å, 2 La at 2.89 Å and 3 Cs (1 at 3.59 and 2 at 3.60 Å)", "S2": "3 La at 2.85 Å and 2 Cs at 3.51 Å", "S3": "3 Fe (1 at 2.28 and 2 at 2.40 Å), 1 La at 2.98 Å and 2 Cs at 3.63 Å"}, "shortest_distances_of_other_pairs_Å": {"La–Fe": 3.61, "Cs–Fe": 3.99}, "lowest_mixture_of_other_formulas": [{"formula": "CsFe2S3", "space_group": "Cmcm", "share_of_atoms": 0.4, "formation_energy_eV_per_atom": -0.954, "structure_is_from": "the Materials Project"}, {"formula": "CsLaS2", "space_group": "R-3m", "share_of_atoms": 0.4, "formation_energy_eV_per_atom": -2.194, "structure_is_from": "the Materials Project"}, {"formula": "La2S3", "space_group": "Pnma", "share_of_atoms": 0.167, "formation_energy_eV_per_atom": -2.538, "structure_is_from": "the Materials Project"}, {"formula": "Fe", "share_of_atoms": 0.033}], "energy_above_that_mixture_meV_per_atom": 68}, "structure": {"cell": {"a": 9.642, "b": 4.123, "c": 9.612, "beta": 107.36}, "sites": [["Cs", "2e", 0.1933, 0.25, 0.2262], ["La", "2e", 0.6627, 0.25, 0.155], ["Fe", "2e", 0.0733, 0.25, 0.5897], ["S", "2e", 0.1252, 0.25, 0.8385], ["S", "2e", 0.5416, 0.25, 0.8458], ["S", "2e", 0.8305, 0.25, 0.4709]], "relaxed_in": "r²SCAN+rVV10", "before_relaxation": {"source": "a calculated one from the Open Quantum Materials Database", "space_group": "P2_1/m", "cell": {"a": 9.64, "b": 4.15, "c": 9.796, "beta": 108.44}, "sites": [["Cs", "2e", 0.2076, 0.25, 0.2391], ["La", "2e", 0.6675, 0.25, 0.1539], ["Fe", "2e", 0.0742, 0.25, 0.5921], ["S", "2e", 0.1171, 0.25, 0.8344], ["S", "2e", 0.5364, 0.25, 0.8488], ["S", "2e", 0.8258, 0.25, 0.466]]}}, "notes_on_the_results": {"notes": ["Through its 6 S, La shares edges with 4 La and 2 Fe, and a corner with 1 Fe. Through its 4 S, Fe shares edges with 2 La and 2 Fe, and corners with 1 La and 2 Fe (Fe–S–Fe 118°). That count leaves out Cs.", "The formation energy is relative to bcc Cs, double hcp La, ferromagnetic bcc Fe and orthorhombic S₈.", "In its magnetic order, a distortion shifts atoms by up to 0.07 Å, which is averaged out in the structure that is given."], "on_the_method": {"known_error": "On compounds with a large volume per atom in our tests, it missed measured formation enthalpies by 0.06 eV per atom and volumes by 1.7% on average. Its competing phases and elements may have used any of our builds. Put on one zero, their energies agreed within 0.13 meV per atom in nine of ten, but about one magnetic run in fifty ended in another state."}}, "run_times": {"relaxation_and_ground_state": ["The learned potential PET-OMat, first guess at the structure, which DFT may not use (12 atoms): 11 s on 4 vCPUs (AMD EPYC).", "r²SCAN+rVV10 single point (12 atoms, 24 k-points, spin-polarised): 73 s on 4 vCPUs (Intel Xeon).", "r²SCAN+rVV10 relaxation, 3 runs (spin-polarised): from 50 s (24 atoms, 24 k-points, 6 steps) to 3.7 min (48 atoms, 12 k-points, 7 steps) on 16 vCPUs (Intel Xeon), summing to 5.9 min.", "r²SCAN+rVV10 single point, 19 runs (spin-polarised): from 7 s (24 atoms, 30 k-points, light settings) to 3.0 min (48 atoms, 32 k-points) on 16 vCPUs, summing to 9.3 min.", "r²SCAN+rVV10 single point (12 atoms, 48 k-points, light settings): 9 s on 4 vCPUs (Intel Xeon).", "r²SCAN+rVV10 single point with band energies, 2 runs (24 atoms, 64 k-points, spin-polarised): 66 s (bands at 34 k-points) and 1.8 min (bands at 124 k-points) on 16 vCPUs (Intel Xeon).", "Together these used 4.9 vCPU-hours."]}}